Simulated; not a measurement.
{"formula": "Ni2HfSn", "space_group": "P6_3/mmc", "property": "optical response and colour of a metal", "method": {"name": "r²SCAN", "program": "our DFT code", "known_error": "In our tests on 21 metals, its reflectance near 633 nm missed the measured one by 4 percentage points in the median, but by 19 to 28 in copper, TiN and AuAl₂, and in an earlier test by 38 in VN."}, "notes": ["The spectrum is that of independent particles, without local fields or spin–orbit coupling. The free electrons' damping isn't calculated, but taken as 0.1 eV. The transitions between bands are smeared by 0.1 eV, and their lifetimes, which would smooth peaks and dips, are left out.", "A reflectance is a flat surface's at normal incidence, and the colour is that of its mirror reflection in daylight. They and ε are means over polarisations. The film is free-standing and has that mean ε, and the sunlight is AM1.5G. The sphere is far smaller than the wavelength, and a value for a range is a mean over photon energy. The dip is the lowest clear local minimum from 390 to 750 nm, and its place is only rough.", "The lowest plasmon is taken as the first energy at which ε₁ rises through zero with an ε₂ under 2, or under 5 if that zero is sharp. The strongest peak of energy loss can lie far higher. Over 8 eV ε₁ often grazes zero, so the plasmon can be many eV wide, and another zero could have counted. Its energy hasn't been tested against measurement."], "values": {"unscreened_plasma_energy_of_free_electrons_eV": 3.62, "least_unscreened_plasma_energy_over_polarisations_eV": 2.48, "polarisation_of_plasmon_and_onset": "across c", "lowest_plasmon_eV": 14.16, "interband_onset_eV": null, "reflectance_percent": {"450 nm": 45, "550 nm": 44, "633 nm": 45, "650 nm": 45}, "permittivity_at_633_nm": {"ε1": 6.9, "ε2": 15}, "dip_in_reflectance": {"wavelength_nm": 500, "reflectance_percent": 43}, "interband_ε2": {"0.5 eV": 13, "0.75 eV": 20, "1 eV": 40, "1.25 eV": 25, "1.5 eV": 16, "2 eV": 15, "3 eV": 16, "5 eV": 12}, "colour_CIELAB": {"L*": 73, "a*": 1, "b*": 0, "C*": 1}, "sunlight_absorbed_by_an_opaque_piece_percent": 50, "daylight_through_a_10_nm_film_percent": 29, "width_of_hyperbolic_range_eV": 0.0, "absorption_of_a_small_sphere_in_water_um2_per_um3": {"400 to 700 nm": 12, "700 to 1350 nm": 5.9}, "mean_interband_ε2_from_800_to_2500_nm": 24}, "structure": {"cell": {"a": 4.228, "c": 8.051}, "sites": [["Ni", "4f", "1/3", "2/3", 0.5915], ["Hf", "2c", "1/3", "2/3", 0.25], ["Sn", "2a", 0, 0, 0]], "relaxed_in": "r²SCAN", "starting_structure": "a calculated one from the Open Quantum Materials Database"}, "ground_state": {"method": "r²SCAN", "program": "our DFT code", "energy_above_hull_meV_per_atom": 46, "magnetic_order": "none"}, "notes_on_the_results": {"notes": ["The free electrons' plasma energy is 3.62 eV (4.1 across c and 2.5 along c). The plasmon is given for light polarised across c, where the crystal conducts best. That polarisation's ε₁ first rises through zero at 0.67 eV, but with an ε₂ of 24 that is too damped to count as a plasmon. The lowest zero that is sharp, or has little loss, is the plasmon at 14.16 eV. By axis, the lowest plasmons are: none under 8 eV (a zero at 0.67 eV is too damped) across c and 7.79 eV (a zero at 0.43 eV is too damped) along c.", "Up to 8 eV, the mean ε₂ of the transitions between bands has a local peak of 40 at 1.0 eV. For light polarised across c, the ε₂ of the transitions between bands is already over 1 at 0.3 eV, the lowest energy that is looked at, so no onset is given. A clear window, in which it stays under 1 just above the plasmon, is looked for only where the plasmon lies under 5 eV.", "At 633 nm, depending on the polarisation, it reflects 47% across c and 41% along c, a contrast of 6 points.", "The absorption of a small sphere of it in water has no strong, clear peak between 0.5 and 5 eV, but rises to 43 μm² per μm³ by 5 eV. The sphere's plasmon needs ε₁ near −3.5 and a small ε₂.", "From 3.74 eV to 4.42 eV, ε₁ is negative for one polarisation and positive for another, and that is the widest of several such stretches. But to count as hyperbolic it has to be larger in size than ε₂ in both, and no such range is 0.05 eV wide. Within that stretch it comes nearest at 4.00 eV, where ε is 3.8 + 15i across c and −2.6 + 12i along c.", "The remaining notes are on the crystal's structure and ground state.", "An estimate puts this formula's other structure higher. It rests on a stored DFT result in VASP's r²SCAN, shifted by a fit to the scale of our DFT code's r²SCAN. Only the shift depends on a structure that a learned potential relaxed."]}, "run_times": {"this_property": ["Our DFT code, r²SCAN single point with independent-particle optics (8 atoms, 600 k-points, 147 bands, k·p interpolation between the k-points): 2.0 min on 4 vCPUs (Intel Xeon)."]}}